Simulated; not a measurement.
{"material": "amorphous In₄₇Sn₃₁Si₂₂ oxide", "nominal_atomic_percent": {"In": 17.0, "O": 63.83, "Si": 7.96, "Sn": 11.21}, "how_its_cells_were_made": "The learned potential PET-MAD-S 1.6 cooled 6 melts of about 100 atoms (starting temperature 3500 to 4400 K) at 76 to 97 K/ps, with its pressure corrected to DFT's, to 45% of their starting temperature, and then to 300 K in a few ps. VASP, in r²SCAN+rVV10 without spin, then relaxed each glass's atoms and volume at 0 K. Springs kept the hot anions from pairing. So fast a quench leaves more disorder than a real glass has, and the composition may really crystallise or unmix.", "cell": "Number 5 of 6. One cell's values scatter about the glass's.", "atoms_in_the_cell": {"In": 16, "O": 62, "Si": 8, "Sn": 11}, "structure": {"method": "A learned potential's quench, last relaxed in r²SCAN+rVV10 by our DFT code.", "cubic_cell_side_angstrom": 10.703, "positions_angstrom": {"In": [[5.29, 1.69, 9.63], [9.23, 2.36, 3.6], [4.29, 3.63, 6.55], [7.62, 6.71, 10.24], [2.67, 5.58, 2.48], [9.39, 8.05, 3.59], [7.11, 0.77, 6.1], [8.98, 2.07, 0.26], [5.49, 6.75, 6.95], [6.61, 0.24, 2.28], [9.06, 5.1, 1.85], [1.68, 2.76, 4.31], [4.25, 4.77, 9.78], [1.61, 1.9, 7.94], [7.93, 10.19, 8.91], [3.9, 10.13, 7.97]], "O": [[3.61, 1.64, 3.8], [5.22, 0.92, 0.86], [10.49, 2.82, 7.93], [5.35, 9.23, 2.3], [8.02, 8.08, 8.67], [0.82, 1.93, 10.1], [7.49, 7.06, 3.7], [3.52, 2.92, 10.64], [2.79, 9.8, 3.52], [8.32, 9.58, 2.51], [9.24, 8.43, 0.33], [2.45, 2.81, 6.2], [2.33, 8.38, 7.03], [9.43, 5.78, 10.51], [7.48, 7.13, 6.3], [3.76, 5.59, 7.13], [5.27, 1.94, 5.87], [2.11, 4.46, 9.1], [10.24, 3.26, 5.27], [1.49, 5.62, 0.75], [5.89, 7.61, 0.07], [9.87, 6.24, 4.77], [7.76, 10.63, 0.21], [10.62, 9.37, 4.43], [6.18, 0.38, 8.21], [8.0, 1.8, 2.1], [5.25, 3.45, 8.44], [0.54, 0.19, 6.41], [3.9, 9.26, 10.39], [3.79, 10.44, 5.85], [8.08, 2.49, 6.85], [3.59, 7.4, 2.47], [2.25, 3.32, 2.18], [10.27, 6.78, 2.21], [0.8, 7.49, 9.06], [2.58, 0.47, 1.2], [0.41, 1.22, 3.83], [8.91, 0.73, 4.93], [1.63, 7.22, 4.51], [1.86, 10.35, 8.79], [5.94, 0.21, 4.31], [6.43, 5.69, 8.81], [4.41, 5.18, 1.1], [10.05, 10.28, 9.07], [5.08, 8.4, 8.26], [7.98, 9.71, 6.75], [10.13, 0.25, 1.06], [0.95, 5.6, 6.61], [4.73, 7.77, 5.16], [7.52, 2.74, 9.66], [8.85, 4.77, 6.99], [1.37, 8.82, 0.81], [9.98, 8.03, 6.8], [8.24, 4.24, 3.63], [1.46, 4.84, 4.07], [3.62, 1.41, 8.33], [5.45, 3.13, 2.36], [5.35, 5.51, 3.42], [6.28, 4.76, 6.18], [7.04, 5.16, 1.23], [3.59, 6.75, 9.55], [10.24, 3.42, 1.3]], "Si": [[4.67, 7.96, 9.82], [4.53, 0.85, 4.89], [10.47, 0.16, 4.94], [5.68, 4.69, 2.03], [0.77, 5.98, 5.07], [9.58, 3.28, 6.73], [8.41, 8.18, 7.1], [8.93, 9.83, 1.04]], "Sn": [[2.87, 8.65, 5.06], [5.53, 7.51, 3.3], [7.96, 5.51, 5.13], [3.29, 9.27, 1.67], [1.06, 10.67, 10.63], [3.83, 2.07, 1.76], [2.07, 6.26, 8.08], [0.52, 9.25, 7.76], [7.19, 3.99, 8.05], [0.19, 7.18, 0.29], [1.43, 3.65, 0.24]]}}, "density": {"method": "The volume that VASP's r²SCAN+rVV10 gave after the learned potential's quench.", "known_error": "It was 4% from the measured density (root mean square) in 45 oxide glasses and dense films.", "g_per_cm3": 5.9}, "thermal_conductivity": {"method": "Calculated by the harmonic theory of Allen and Feldman, in r²SCAN+rVV10 without spin, by our plane-wave PAW DFT code. That relaxed the cell's atoms again at its volume, to 0.003 eV/Å, and found its force constants by perturbation theory, at 500 eV and Γ. They were interpolated to 4×4×4 wavevectors, with the long-ranged forces of the Born charges. A mode's diffusivity sums its couplings to the others by the heat flux, and we gave that sum's delta function a Gaussian's standard deviation of 1.2 meV, which is four spacings of the lower half of the modes. The modes have Bose–Einstein statistics, and the structure is frozen at every temperature. Anharmonicity, the long free paths of sound waves, any electrons' heat and a film's interfaces are left out.", "known_error": "It usually reads low, and it failed its check on films. For about 55 bulk oxide glasses at room temperature, it gave a median 0.8 of the measured value, and 0.65 to 1.1 for eight in ten. About a quarter of those were measured as diffusivities, which we multiplied by our own heat capacities. For 19 oxide and nitride films the median was 0.8 too, but that range was 0.5 to 1.6, and it predicted the changes between one laboratory's films no better than assuming none. In–Zn and In–Ga–Zn oxides read 0.45 to 0.75, and no oxide of Hf or Zr could be checked. Other temperatures are nearly unchecked, and the cold values can be much lower still, as Si₃N₄'s was at 100 K.", "at_300_k_w_per_m_k": 0.7, "along_x_y_and_z_at_300_k_w_per_m_k": [0.701, 0.748, 0.65], "by_temperature_w_per_m_k": {"100 K": 0.401, "150 K": 0.521, "200 K": 0.603, "250 K": 0.66, "300 K": 0.7, "400 K": 0.75, "500 K": 0.778, "600 K": 0.794}}, "dielectric_response": {"method": "Perturbation theory in r²SCAN+rVV10 by our DFT code, on a shifted 2×2×2 mesh, with the ions' part from the harmonic modes at Γ. One soft mode can dominate that part in a cell.", "known_error": "These weren't themselves checked against measurements. In 356 oxide cells both constants were a median 2% above those of a method in VASP, whose static constant erred by about 25% against measured oxides. That one was 1.6 to 1.8 times too high for five of nine films with much La or Zr, and only 0.4 to 0.6 of the four highest measured constants, those of Nb₂O₅, SrTa₂O₆, LaLuO₃ and a bismuth borate.", "electronic_dielectric_constant": 3.89, "static_dielectric_constant": 15.5, "mean_born_charges_e": {"In": 3.32, "O": -2.0, "Si": 3.26, "Sn": 4.07}}, "run_times": ["r²SCAN+rVV10 relaxation, perturbation theory with a field and Allen–Feldman sums in our DFT code (97 atoms): 630 s on 16 vCPUs (AMD EPYC)."]}